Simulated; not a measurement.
{"formula": "Cu3SnSe3S", "space_group": "Cm", "property": "plasma frequency and Fermi velocity", "method": {"name": "r²SCAN", "program": "The DFT code and BoltzTraP2 26.3.1", "known_error": "In our tests on 28 metals, its plasma frequencies missed the measured ones by 13% in the median and were mostly too high, most of all in the magnets Fe and FeSn, at 1.7 and 2.6 times the measured."}, "notes": ["BoltzTraP2 interpolated the bands from 320 irreducible k-points. The sums over the Fermi surface are at 300 K, without spin–orbit coupling. The plasma frequency is Drude's, unscreened. All electrons are taken to have one mean free path λ, which isn't calculated. Correlations that make electrons heavier are left out."], "values": {"plasma_frequency_eV": 2.91, "rms_fermi_velocity_1e5_m_per_s": 3.84, "resistivity_times_mean_free_path_1e-16_ohm_m2": 23.4, "lowest_plasma_frequency_eV": 2.89, "highest_plasma_frequency_eV": 2.95, "resistivity_times_mean_free_path_along_best_axis_1e-16_ohm_m2": 23.1, "resistivity_times_mean_free_path_along_worst_axis_1e-16_ohm_m2": 23.8}, "structure": {"cell": {"a": 7.819, "b": 7.861, "c": 6.824, "beta": 124.84}, "sites": [["Cu", "2a", 0, 0, 0], ["Cu", "4b", 0.0239, 0.2626, 0.5226], ["Sn", "2a", 0.5204, 0, 0.009], ["Se", "2a", 0.1187, 0, 0.7437], ["Se", "4b", 0.1497, 0.2336, 0.276], ["S", "2a", 0.648, 0, 0.7507]], "relaxed_in": "r²SCAN", "starting_structure": "a calculated one from the Open Quantum Materials Database"}, "ground_state": {"method": "r²SCAN", "program": "dft", "energy_above_hull_meV_per_atom": 2, "magnetic_order": "none"}, "notes_on_the_results": {"notes": ["The plasma frequency is 2.95 eV at 3° from [10−1], 2.90 along b and 2.89 at 13° from [101], with a root mean square of 2.91. On their own k-mesh, these sums have 0.48 states per eV and atom at the Fermi level.", "The resistivity times λ is 23.1 × 10⁻¹⁶ Ω m² along b, 23.4 at 18° from c and 23.8 at 18° from the normal to the bc plane, with a harmonic mean of 23.4."]}, "run_times": {"this_property": ["r²SCAN single point with band energies, 3 runs (8 atoms, 245 k-points): from 16 s (bands at 125 k-points) to 24 s (bands at 320 k-points) on 16 vCPUs (AMD EPYC), summing to 63 s.", "BoltzTraP2, band interpolation and Boltzmann transport, 2 runs (8 atoms): 4 s (3 bands, 125 irreducible k-points) and 4 s (4 bands, 320 irreducible k-points) on 4 vCPUs (AMD EPYC).", "Together these used 17 vCPU-minutes."]}}